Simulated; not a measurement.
{"formula": "Ta5Sb4", "space_group": "I4/m", "property": "Mössbauer parameters", "of": {"nucleus": "121Sb"}, "method": {"name": "r²SCAN", "program": "dft", "known_error": "In our tests its isomer shifts missed 16 measured ones by 0.5 mm/s on average, and its quadrupole couplings missed 83 measured ones of various elements, three of them Sb's, by 10% in the median."}, "notes": ["The parameters are for atoms at rest. The coupling is eQVzz, for a tabulated quadrupole moment Q of −543 mb (Stone, IAEA, INDC(NDS)-0833, 2021).", "The isomer shift is against InSb, from the density at the nucleus by a straight line that is fitted to measured shifts. In our tests that line put InSb itself at +0.47 mm/s, and not at zero. How well it ranks similar crystals hasn't been tested.", "Spin–orbit coupling is left out, which can move the gradients at and beside Ta and Sb. In our tests it moved some heavy elements' by next to nothing, and Bi's in Bi₂Se₃ by over half."], "caution": "The crystal's structure or ground state is in some doubt; see the notes after the results.", "values": {"sites": {"Sb": {"isomer_shift_mm_per_s": 0.68, "quadrupole_coupling_mm_per_s": 6.39, "Vzz_1e21_V_per_m2": -14.6, "asymmetry": 0.52, "Vzz_axis": "at right angles to c (towards a neighbouring Ta)"}}}, "structure": {"cell": {"a": 10.311, "c": 3.565}, "sites": [["Ta", "2a", 0, 0, 0], ["Ta", "8h", 0.3125, 0.3729, 0], ["Sb", "8h", 0.0535, 0.2941, 0]], "relaxed_in": "r²SCAN", "starting_structure": "a measured one from the Crystallography Open Database"}, "ground_state": {"method": "r²SCAN", "program": "dft", "energy_above_hull_meV_per_atom": 0, "magnetic_order": "none"}, "notes_on_the_results": {"notes": ["By Löwdin's projections, Sb's valence shell holds 1.57 s and 3.46 p electrons, of which the p orbital along the axis of Vzz holds 1.24 electrons, and the two across it 1.11 each on average. These counts move charge from anions to cations, so they compare only between sites with like neighbours, and to about 0.03 electron. So small an imbalance says little about the gradient. In a few test crystals an s electron was worth about −19 mm/s of shift, and a p electron +1.", "The remaining notes are on the crystal's structure and ground state.", "Learned potentials relaxed some other structures of this formula and put them higher, and DFT didn't calculate them, so one may still be lower."]}, "run_times": {"this_property": ["r²SCAN single point with electric field gradients, 2 runs (9 atoms): 11 s (1,029 k-points) and 22 s (2,187 k-points) on 16 vCPUs.", "r²SCAN single point (9 atoms, 648 k-points): 6 s on 16 vCPUs (AMD EPYC).", "Together these used 10 vCPU-minutes."]}}